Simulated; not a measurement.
{"formula": "C15H8Cl5NO", "space_group": "P-1", "property": "refractive index and optical absorption", "method": {"name": "r²SCAN+rVV10 by independent particles, moved to HSE06's gap, without excitons, local fields, phonons or spin–orbit coupling", "program": "dft", "known_error": "In our tests on three crystals of molecules or rare-gas atoms the refractive index was 6 to 9% too high, partly because their relaxed cells are denser than the measured ones."}, "notes": ["Local fields, which are strong in a molecule or a molecular ion, would lower the index most along its bonds, and can halve the birefringence, though they hardly changed a carbonate's.", "The onsets rest on HSE06's gap, which is too narrow in such crystals, and leave out excitons, which lower a real edge and so take back much of that error, or reverse it. In our two tests, that gap lay 0.3 and 0.4 eV above the measured edge of absorption.", "Coordinates of k are in the reciprocal axes of the conventional cell.", "The remaining notes are on the crystal's structure and ground state.", "In a crystal of molecules, the gap in r²SCAN+rVV10 was typically 35 to 45% narrower than by G₀W₀ in our tests."], "structure": {"cell": {"a": 7.607, "b": 8.729, "c": 12.52, "alpha": 101.28, "beta": 99.17, "gamma": 108.8}, "sites": [["C", "2i", 0.0246, 0.3906, 0.2823], ["C", "2i", 0.0386, 0.2761, 0.4538], ["C", "2i", 0.0461, 0.7837, 0.4644], ["C", "2i", 0.0643, 0.6767, 0.6273], ["C", "2i", 0.0904, 0.7034, 0.8373], ["C", "2i", 0.1256, 0.8736, 0.8799], ["C", "2i", 0.1642, 0.6212, 0.9079], ["C", "2i", 0.223, 0.4036, 0.2951], ["C", "2i", 0.2355, 0.9617, 0.9885], ["C", "2i", 0.2329, 0.7938, 0.4629], ["C", "2i", 0.2412, 0.1926, 0.6228], ["C", "2i", 0.2494, 0.685, 0.6262], ["C", "2i", 0.2679, 0.7056, 0.0183], ["C", "2i", 0.3044, 0.8765, 0.0584], ["C", "2i", 0.3323, 0.7434, 0.5434], ["H", "2i", 0.0304, 0.52, 0.295], ["H", "2i", 0.1828, 0.2841, 0.4519], ["H", "2i", 0.2603, 0.1195, 0.547], ["H", "2i", 0.2965, 0.8403, 0.3983], ["H", "2i", 0.2888, 0.15, 0.6942], ["H", "2i", 0.3234, 0.3259, 0.6367], ["H", "2i", 0.3292, 0.6455, 0.6878], ["H", "2i", 0.4759, 0.7477, 0.5419], ["O", "2i", 0.0432, 0.1636, 0.6156], ["N", "2i", 0.3814, 0.4181, 0.3062], ["Cl", "2i", 0.0317, 0.9777, 0.7979], ["Cl", "2i", 0.1298, 0.4125, 0.8595], ["Cl", "2i", 0.287, 0.1726, 0.0349], ["Cl", "2i", 0.3512, 0.6019, 0.1049], ["Cl", "2i", 0.4355, 0.9831, 0.1923]], "relaxed_in": "r²SCAN+rVV10", "starting_structure": "a measured one from the Crystallography Open Database"}, "values": {"refractive_index_at_long_wavelengths": 1.82, "electronic_permittivity": 3.33, "refractive_index_at_589_nm": 1.88, "refractive_index_at_589_nm_by_polarisation": {"at 30° from a": 1.74, "at 43° from b": 1.85, "at 45° from c": 2.03}, "birefringence_at_long_wavelengths": 0.253, "birefringence_at_589_nm": 0.288, "abbe_number": 21, "onset_of_direct_absorption_at_1_per_μm_eV": 3.87, "onset_above_band_gap_eV": 0.08, "onset_of_direct_absorption_at_10_per_μm_eV": 4.68, "direct_absorption_at_589_nm_per_μm": 0, "efficiency_of_an_ideal_solar_cell_0.5_μm_thick_by_direct_absorption_percent": 0.1}, "ground_state": {"method": "r²SCAN+rVV10", "program": "dft", "energy_above_hull_meV_per_atom": 319, "magnetic_order": "none"}, "notes_on_the_results": {"notes": ["Every transition is moved up by 0.77 eV, which makes the least direct gap 3.83 eV, as in HSE06. The band gap in HSE06 is 3.79 eV, and without phonons nothing is absorbed between the two.", "The transition across r²SCAN+rVV10's least direct gap, at the zone-boundary point k = (0.5, 0, −0.5), is weak: its Kane energy 2|p|²/m is 0.05 eV, as a mean over polarisations. The first transition at that point whose mean Kane energy is 1 eV or more lies 0.87 eV higher.", "Some polarisation reaches 1 per μm at 3.83 eV, and at 4.19 eV all of them do, a spread of 0.36 eV. The first polarisation lies at 9° from c and the last at 8° from b, 74° apart. In between, the strongest absorption falls back to 2.0 per μm, at 4.04 eV.", "Up to 11 eV, the mean ε₂, smoothed by 0.1 eV, has peaks of 5.4 at 5.0 eV, 1.8 at 6.3 eV, 1.5 at 7.3 eV and 1.9 at 9.0 eV."]}, "run_times": {"this_property": ["HSE06 single point with band energies (60 atoms, 8 k-points, bands at 5 k-points): 49 s on 32 vCPUs (Intel Xeon).", "r²SCAN+rVV10 single point with independent-particle optics (60 atoms, 24 k-points, 12-point k-mesh for the optics, 280 bands, k·p interpolation between the k-points): 38 s on 16 vCPUs (AMD EPYC).", "r²SCAN+rVV10 single point with independent-particle optics (60 atoms, 24 k-points, 1 k-point for the optics, 90 empty bands): 27 s on 16 vCPUs (AMD EPYC).", "Together these used 43 vCPU-minutes."]}}